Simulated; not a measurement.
{"formula": "Cu(IO3)(OH)", "space_group": "Pnma", "property": "electronic permittivity and Born charges", "method": {"name": "HSE06 perturbation theory, with the ions held, on the structure from r²SCAN+rVV10, in its magnetic order", "program": "dft", "known_error": "In our tests of HSE06 on 15 magnetic insulators, beside four in which it gave no value or didn't finish, the electronic permittivity was typically 6% from the measured one, and no crystal's mean error was much over 10%, except in two compounds of Eu, whose values were 20 and 51% too high, but no tested crystal was molecular or hydrogen-bonded or was made of layers or chains."}, "notes": ["The indices and the reflectance, at normal incidence, hold well below the gap and above the vibrations, and the polarisability is by Clausius and Mossotti's relation. A single permittivity is a mean over directions, and the single index and the reflectance follow from the mean electronic permittivity. The principal indices are listed lowest first, and the birefringence is their spread.", "Tensors have x along a and y in the plane of a and b, and a Born tensor is that of the atom at its site's listed position, with a row for each direction of the field. An element's sites are numbered in the structure's order.", "The structure's stability wasn't tested in HSE06.", "The values leave out spin–orbit coupling.", "The remaining notes are on the crystal's structure and ground state.", "Without a U, the gap in r²SCAN+rVV10 of a compound with moments on an open d shell can be several times too narrow.", "r²SCAN+rVV10 can choose the wrong magnetic order, or give one to a crystal that really has none."], "caution": "The crystal's structure or ground state is in some doubt; see the notes after the results.", "structure": {"cell": {"a": 10.945, "b": 6.753, "c": 4.479}, "sites": [["Cu", "4a", 0, 0, 0], ["H", "4c", -0.0051, 0.25, 0.4107], ["I", "4c", 0.2397, 0.25, 0.0245], ["O", "4c", 0.0254, 0.25, 0.2042], ["O", "4c", 0.3797, 0.25, 0.8098], ["O", "8d", 0.1592, 0.051, 0.8149]], "relaxed_in": "r²SCAN+rVV10", "starting_structure": "a measured one from the Crystallography Open Database"}, "values": {"electronic_permittivity": 3.88, "refractive_index": 1.97, "principal_refractive_indices": [1.776, 2.06, 2.063], "birefringence": 0.287, "reflectance_below_the_gap": 0.107, "electronic_polarisability_Å3_per_formula_unit": 9.69, "electronic_permittivity_tensor": [[4.25, 0, 0], [0, 4.26, 0], [0, 0, 3.15]], "born_charges_e": [{"site": "Cu", "mean": 2.05, "tensor": [[2.61, 0.14, 0.01], [0.57, 2.2, 0.13], [0.01, -0.19, 1.35]]}, {"site": "H", "mean": 0.63, "tensor": [[0.82, 0, -0.69], [0, 0.19, 0], [-0.28, 0, 0.88]]}, {"site": "I", "mean": 4.2, "tensor": [[4.5, 0, 0.08], [0, 5.03, 0], [0.62, 0, 3.07]]}, {"site": "O1", "mean": -1.66, "tensor": [[-2.04, 0, 0.54], [0, -1.58, 0], [0.37, 0, -1.36]]}, {"site": "O2", "mean": -1.6, "tensor": [[-2.41, 0, 0.67], [0, -1.08, 0], [0.07, 0, -1.31]]}, {"site": "O3", "mean": -1.81, "tensor": [[-1.73, -0.25, -0.03], [-0.58, -2.38, -1.04], [0.07, -0.44, -1.31]]}]}, "measured": ["Measured: refractive index 2.07 (salesite, at 589 nm, single value)."], "ground_state": {"method": "r²SCAN+rVV10", "program": "dft", "energy_above_hull_meV_per_atom": 0, "magnetic_order": "antiferromagnetic"}, "notes_on_the_results": {"notes": ["The remaining notes are on the crystal's structure and ground state.", "Its cell's c ends 6% shorter than in the measured structure from which it began. The calculation leaves out thermal and zero-point expansion."]}, "run_times": {"this_property": ["HSE06 single point (28 atoms, 12 k-points, spin-polarised): 38 s on 16 vCPUs (AMD EPYC).", "HSE06 DFPT permittivity and Born charges with their ground state (28 atoms, 12 k-points, further k-points of its own for the field's response, spin-polarised): 5.5 min on 32 vCPUs (AMD EPYC).", "Together these used 3.1 vCPU-hours."]}}